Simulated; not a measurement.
{"formula": "CaAgScS3", "space_group": "Cmcm", "property": "relaxed structure and formation energy", "method": {"name": "r²SCAN", "program": "dft", "known_error": "On compounds other than oxides and halides in our tests, it missed measured formation enthalpies by 0.06 eV per atom and volumes by 1.6% on average. Its competing phases and elements may have used any of our builds. Put on one zero, their energies agreed within 0.13 meV per atom in nine of ten, but about one magnetic run in fifty ended in another state."}, "notes": ["A learned potential took the relaxation's first steps, and DFT finished it. No distortion of lower symmetry was looked for, except any that an order of spins or orbitals brings, so the crystal may be unstable against one.", "The hull is built from a list of measured and predicted phases of these elements, in the same method. Most of those were relaxed by a learned potential and then loosely by DFT, which in a few left the potential's cell as it was.", "In our tests the cohesive energies of 22 transition metals missed by 0.4 eV per atom on average, and a compound carries its elements' errors in proportion.", "A label such as S1 counts that element's sites, in the structure's order.", "Our list of phases has no other structure of this formula, so none was compared.", "r²SCAN puts Cu's and Ag's filled d levels too high, so such a compound's gap is typically 0.6 to 1.1 eV too narrow, and can close."], "values": {"formation_energy_eV_per_atom": -1.647, "energy_above_hull_meV_per_atom": 125, "cohesive_energy_eV_per_atom": 4.62, "band_gap_eV": 1.59, "gap_is_direct": false, "least_direct_gap_eV": 1.73, "density_g_per_cm3": 3.92, "volume_Å3_per_atom": 20.39, "magnetic_order": "none", "dimensions_of_bonding": 3, "is_polar": false, "nearest_neighbours_Å": {"Ag–S": 2.44, "Sc–S": 2.64, "Ca–S": 2.79}, "neighbours": {"Ag": "4 S (2 at 2.44 and 2 at 2.48 Å) and 4 Sc at 3.17 Å [AgS₄ tetrahedron, angles 101 to 111°]", "Ca": "8 S (2 at 2.79, 4 at 3.09 and 2 at 3.37 Å) and 2 Ag at 3.37 Å", "Sc": "6 S (4 at 2.64 and 2 at 2.79 Å) and 4 Ag at 3.17 Å [ScS₆ octahedron, angles 83 to 97°]", "S1": "2 Ag at 2.48 Å (101° apart), 2 Ca at 2.79 Å and 2 Sc at 2.79 Å", "S2": "1 Ag at 2.44 Å, 2 Sc at 2.64 Å and 3 Ca (2 at 3.09 and 1 at 3.37 Å)"}, "shortest_distances_of_other_pairs_Å": {"Ag–Ag": 3.83, "Ca–Ca": 3.83, "Sc–Sc": 3.83}, "lowest_mixture_of_other_formulas": [{"formula": "AgScS2", "space_group": "R3m", "share_of_atoms": 0.667, "formation_energy_eV_per_atom": -1.428, "structure_is_from": "the Materials Project"}, {"formula": "CaS", "space_group": "Fm-3m", "share_of_atoms": 0.333, "formation_energy_eV_per_atom": -2.461, "structure_is_from": "the Materials Project"}], "energy_above_that_mixture_meV_per_atom": 125}, "structure": {"cell": {"a": 3.831, "b": 12.755, "c": 10.016}, "sites": [["Ag", "4c", 0, 0.4726, 0.25], ["Ca", "4c", 0, 0.7551, 0.25], ["Sc", "4a", 0, 0, 0], ["S", "4c", 0, 0.0963, 0.25], ["S", "8f", 0, 0.3628, 0.0509]], "relaxed_in": "r²SCAN", "before_relaxation": {"source": "a calculated one from the Open Quantum Materials Database", "space_group": "Cmcm", "cell": {"a": 3.826, "b": 12.769, "c": 10.027}, "sites": [["Ag", "4c", 0, 0.4716, 0.25], ["Ca", "4c", 0, 0.7556, 0.25], ["Sc", "4a", 0, 0, 0], ["S", "4c", 0, 0.0971, 0.25], ["S", "8f", 0, 0.3617, 0.0497]]}}, "notes_on_the_results": {"notes": ["Through its 4 S, Ag shares edges with 3 Ca and 4 Sc, and corners with 2 Ag (Ag–S–Ag 101°) and 4 Ca. Through its 8 S, Ca shares faces with 2 Ca, edges with 3 Ag, 4 Ca and 6 Sc, and corners with 4 Ag and 4 Sc. Through its 6 S, Sc shares edges with 4 Ag, 6 Ca and 2 Sc, and corners with 4 Ca and 2 Sc (Sc–S–Sc 128°).", "The formation energy is relative to fcc Ag, fcc Ca, hcp Sc (ferromagnetic in r²SCAN, unlike the real metal; the moments lower that metal by about 40 meV per Sc atom) and orthorhombic S₈.", "No moments survive from a start with parallel spins.", "The band gap is indirect, from Γ to the zone-boundary point k = (0, 1, 0). The least direct gap lies at the zone-boundary point k = (0, 1, 0). Here k is in the reciprocal axes of the conventional cell."]}, "run_times": {"relaxation_and_ground_state": ["The learned potential PET-MAD, first guess at the structure, which DFT may not use (12 atoms): 8 s on 4 vCPUs (Intel Xeon).", "r²SCAN single point, 2 runs (12 atoms): 14 s (48 k-points, spin-polarised) and 21 s (160 k-points) on 4 vCPUs (Intel Xeon).", "r²SCAN relaxation (12 atoms, 48 k-points, 5 steps): 34 s on 4 vCPUs (Intel Xeon).", "r²SCAN single point with band energies (12 atoms, 48 k-points, bands at 82 k-points): 11 s on 16 vCPUs (Intel Xeon).", "r²SCAN single point with band energies (12 atoms, 48 k-points, bands at 15 k-points): 16 s on 4 vCPUs (Intel Xeon).", "Together these used 9.1 vCPU-minutes."]}}